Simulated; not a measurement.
{"formula": "Na3PtRh3O8", "space_group": "R-3m", "property": "electric field gradients and quadrupole couplings", "method": {"name": "r²SCAN", "program": "dft", "known_error": "In our tests on 74 crystals, 83 quadrupole couplings of various elements lay typically 10% from the measured ones, and within 25% four times in five, though small ones can be far off."}, "notes": ["The gradients are for atoms at rest. Vzz is the tensor's principal value of largest size. A coupling is the size of eQVzz/h, for the isotope's tabulated quadrupole moment Q (Stone, IAEA, INDC(NDS)-0833, 2021). A site's number counts its element's sites in the structure's order.", "Spin–orbit coupling is left out, which can move the gradients at and beside Pt. In our tests it moved some heavy elements' by next to nothing, and Bi's in Bi₂Se₃ by over half.", "The remaining notes are on the crystal's structure and ground state.", "In our tests on compounds of Rh, Ir, Pd, Pt or Au with oxygen or a halogen, the gap in r²SCAN was typically 30 to 50% narrower than HSE06's, which may itself be too wide."], "caution": "Some of these results are doubtful; see the notes after them.", "values": {"sites": {"Na": {"Vzz_1e21_V_per_m2": -0.48, "asymmetry": 1.0, "isotope": "23Na", "quadrupole_coupling_size_MHz": 1.21, "highest_NQR_line_MHz": 0.699}, "Pt": {"Vzz_1e21_V_per_m2": null}, "Rh": {"Vzz_1e21_V_per_m2": -1.26, "asymmetry": 0.65}, "O1": {"Vzz_1e21_V_per_m2": -3.9, "asymmetry": 0.0, "isotope": "17O", "quadrupole_coupling_size_MHz": 2.42, "highest_NQR_line_MHz": 0.725}, "O2": {"Vzz_1e21_V_per_m2": -5.76, "asymmetry": 0.98, "isotope": "17O", "quadrupole_coupling_size_MHz": 3.57, "highest_NQR_line_MHz": 0.947}}}, "structure": {"cell": {"a": 6.196, "c": 15.658}, "sites": [["Na", "9d", 0.5, 0, 0.5], ["Pt", "3a", 0, 0, 0], ["Rh", "9e", 0.5, 0, 0], ["O", "6c", 0, 0, 0.2668], ["O", "18h", 0.1646, 0.8354, 0.0646]], "relaxed_in": "r²SCAN", "starting_structure": "a calculated one from the Alexandria database"}, "ground_state": {"method": "r²SCAN", "program": "dft", "energy_above_hull_meV_per_atom": 15, "magnetic_order": "none"}, "notes_on_the_results": {"notes": ["In 10²¹ V/m², Vzz comes out as +4.12 (asymmetry 0.00) at Pt. That isn't given as a value, since it's what is left of large parts that cancel, on which our codes have disagreed.", "Where the asymmetry is near 1, Vzz's sign and axis say little."]}, "run_times": {"this_property": ["r²SCAN single point with electric field gradients (15 atoms, 6×6×6 k-mesh): 19 s on 4 vCPUs (Intel Xeon)."]}}